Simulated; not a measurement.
{"formula": "GaO", "space_group": "P4_12_12", "property": "vacancy", "of": {"defect": "O vacancy", "charge": 0}, "method": {"name": "r²SCAN supercell, relaxed in a fixed cell", "program": "dft", "known_error": "In 25 pure metals the vacancy's energy was 0.3 eV from the measured one on average and up to 1.1 eV off, and O's in twelve oxides 0.8 eV and up to 1.9; no alloy or metallic compound was checked, and of magnetic compounds only two oxides, whose O vacancies were 0.3 and 0.9 eV too high."}, "notes": ["It is in a supercell of 64 atoms that repeats every 10.7 Å.", "In the compound the chemical potential of O is at most its element's, and wherever it is lower, the vacancy costs less by as much.", "Only the neutral defect was calculated, though in a crystal with a gap a charged one may cost less.", "The remaining notes are on the crystal's structure and ground state.", "The crystal lies 61 meV per atom above another structure of this formula, one from our own calculations in space group Pbca.", "The gap in r²SCAN is typically 20 to 30% too narrow, by our tests."], "values": {"formation_energy_with_its_atom_put_in_its_element_eV": 4.64, "the_same_with_no_atom_moved_eV": 5.14, "element_as": "O₂ molecules", "change_of_net_moment_muB": 0.0}, "structure": {"cell": {"a": 5.351, "c": 8.961}, "sites": [["Ga", "8b", 0.0532, 0.1641, 0.1523], ["O", "8b", 0.0587, 0.7375, 0.4604]], "relaxed_in": "r²SCAN", "starting_structure": "a calculated one from the Alexandria database"}, "ground_state": {"method": "r²SCAN", "program": "dft", "energy_above_hull_meV_per_atom": 61, "magnetic_order": "none"}, "notes_on_the_results": {"notes": ["Relaxing moves the nearest atoms: 3 Ga by 0.04 to 0.39 Å inwards. The only distance that shortens by 0.4 Å or more, to under 3.6 Å, is Ga–Ga, from 3.41 to 2.79 Å.", "The crystal's gap in r²SCAN is 4.09 eV, and the vacancy leaves 2.0 electrons in it, about 0.8 eV above the valence band, and 2.0 empty states in it, about 3.5 eV above the valence band. Further empty levels lie down to about 0.1 eV under the conduction band.", "A learned potential (PET-OMat) gave DFT its first guess, and found no other low minimum by pushing the atoms around this vacancy. From the undistorted crystal, DFT reached the same energy."]}, "run_times": {"this_property": ["The learned potential PET-OMat, relaxations of a supercell with a vacancy (63 atoms, 1 defect position): 64 s on 16 vCPUs (AMD EPYC).", "r²SCAN relaxation in a fixed cell, 3 runs (2×2×2 k-mesh): from 17 s (64 atoms, 5 steps) to 18 s (63 atoms, 7 steps) on 16 vCPUs (AMD EPYC), summing to 53 s.", "r²SCAN single point, 6 runs (63 atoms): from 16 s (16 k-points) to 38 s (2×2×2 k-mesh, spin-polarised) on 16 vCPUs, summing to 2.1 min.", "r²SCAN single point, 2 runs (16 atoms): 8 s (32 k-points) and 11 s (64 k-points) on 4 vCPUs (Intel Xeon).", "Together these used 67 vCPU-minutes.", "Its runs, timed or not, include those on the perfect crystal, but not any shared ones behind its element's energy."]}}